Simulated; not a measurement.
{"formula": "Mg8ZnGa2", "space_group": "C2/m", "property": "electric field gradients and quadrupole couplings", "method": {"name": "r²SCAN", "program": "dft", "known_error": "In our tests on 74 crystals, 83 quadrupole couplings of various elements lay typically 10% from the measured ones, and within 25% four times in five, though small ones can be far off."}, "notes": ["The gradients are for atoms at rest. Vzz is the tensor's principal value of largest size. A coupling is the size of eQVzz/h, for the isotope's tabulated quadrupole moment Q (Stone, IAEA, INDC(NDS)-0833, 2021). A site's number counts its element's sites in the structure's order."], "caution": "Some of these results are doubtful; see the notes after them.", "structure": {"cell": {"a": 15.764, "b": 4.564, "c": 6.719, "beta": 113.09}, "sites": [["Mg", "4i", 0.0958, 0, 0.4467], ["Mg", "4i", 0.1659, 0, 0.9365], ["Mg", "4i", 0.3101, 0, 0.7235], ["Mg", "4i", 0.4761, 0, 0.2172], ["Zn", "2a", 0, 0, 0], ["Ga", "4i", 0.3207, 0, 0.321]], "relaxed_in": "r²SCAN", "starting_structure": "a calculated one from the Alexandria database"}, "values": {"sites": {"Mg1": {"Vzz_1e21_V_per_m2": 1.58, "asymmetry": 0.15, "isotope": "25Mg", "quadrupole_coupling_size_MHz": 7.58, "highest_NQR_line_MHz": 2.26}, "Mg2": {"Vzz_1e21_V_per_m2": 0.19, "asymmetry": 0.46, "isotope": "25Mg", "quadrupole_coupling_size_MHz": 0.899, "highest_NQR_line_MHz": 0.26}, "Mg3": {"Vzz_1e21_V_per_m2": -0.66, "asymmetry": 0.19, "isotope": "25Mg", "quadrupole_coupling_size_MHz": 3.16, "highest_NQR_line_MHz": 0.942}, "Mg4": {"Vzz_1e21_V_per_m2": 0.95, "asymmetry": 0.1, "isotope": "25Mg", "quadrupole_coupling_size_MHz": 4.57, "highest_NQR_line_MHz": 1.37}, "Zn": {"Vzz_1e21_V_per_m2": -1.64, "asymmetry": 0.35, "isotope": "67Zn", "quadrupole_coupling_size_MHz": 4.84, "highest_NQR_line_MHz": 1.42}, "Ga": {"Vzz_1e21_V_per_m2": 2.26, "asymmetry": 0.93, "Vzz_axis": "at 45° to its shortest bond (to Mg)", "isotope": "69Ga", "quadrupole_coupling_size_MHz": 9.35, "highest_NQR_line_MHz": 5.3}}}, "ground_state": {"method": "r²SCAN", "program": "dft", "energy_above_hull_meV_per_atom": 33, "magnetic_order": "none"}, "notes_on_the_results": {"notes": ["At Ga, a coarser mesh of k-points changes the gradient by 9%.", "By Löwdin's projections, Ga's p orbital along the axis of Vzz holds 1.30 electrons, and the two across it 1.34 each on average. These counts move charge from anions to cations, so they compare only between sites with like neighbours, and to about 0.03 electron. In our tests an imbalance of under 0.2 electron followed the gradient poorly.", "At Mg1, Mg2, Mg3, Mg4 and Zn, a coarser mesh of k-points may change the gradient by up to a quarter, or by 0.04 × 10²¹ V/m² where it is small.", "Where the asymmetry is near 1, Vzz's sign and axis say little."]}, "run_times": {"this_property": ["r²SCAN single point with electric field gradients, 2 runs (11 atoms): 11 s (432 k-points) and 21 s (960 k-points) on 16 vCPUs (AMD EPYC).", "r²SCAN single point (11 atoms, 432 k-points): 15 s on 16 vCPUs (AMD EPYC).", "Together these used 13 vCPU-minutes."]}}